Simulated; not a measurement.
{"formula": "Ba2Ag6ZnGa", "space_group": "R-3m", "property": "optical response and colour of a metal", "method": {"name": "r²SCAN", "program": "dft", "known_error": "In our tests on 21 metals, its reflectance near 633 nm missed the measured one by 4 percentage points in the median, but by 19 to 28 in copper, TiN and AuAl₂, and in an earlier test by 38 in VN."}, "notes": ["The spectrum is that of independent particles, without local fields or spin–orbit coupling. The free electrons' damping isn't calculated, but taken as 0.1 eV. The transitions between bands are smeared by 0.1 eV, and their lifetimes, which would smooth peaks and dips, are left out.", "A reflectance is a flat surface's at normal incidence, and the colour is that of its mirror reflection in daylight. They and ε are means over polarisations. The film is free-standing and has that mean ε, and the sunlight is AM1.5G. The sphere is far smaller than the wavelength, and a value for a range is a mean over photon energy.", "r²SCAN puts the filled d bands of Ag too high, so any transitions from them begin too low, in a true metal by some tenths of an eV.", "The lowest plasmon is taken as the first energy at which ε₁ rises through zero with an ε₂ under 2, or under 5 if that zero is sharp. The strongest peak of energy loss can lie far higher. Over 8 eV ε₁ often grazes zero, so the plasmon can be many eV wide, and another zero could have counted. Its energy hasn't been tested against measurement."], "values": {"unscreened_plasma_energy_of_free_electrons_eV": 3.47, "least_unscreened_plasma_energy_over_polarisations_eV": 3.26, "polarisation_of_plasmon_and_onset": "none, as they are those of the mean ε", "lowest_plasmon_eV": 8.84, "interband_onset_eV": null, "reflectance_percent": {"450 nm": 50, "550 nm": 64, "633 nm": 67, "650 nm": 66}, "permittivity_at_633_nm": {"ε1": -11, "ε2": 15}, "interband_ε2": {"0.5 eV": 75, "0.75 eV": 51, "1 eV": 28, "1.25 eV": 22, "1.5 eV": 18, "2 eV": 14, "3 eV": 5.9, "5 eV": 4.1}, "plasmonic_quality_−ε1/ε2_at_633_nm": 0.72, "colour_CIELAB": {"L*": 84, "a*": -2, "b*": 12, "C*": 12}, "sunlight_absorbed_by_an_opaque_piece_percent": 36, "daylight_through_a_10_nm_film_percent": 37, "width_of_hyperbolic_range_eV": 0.0, "absorption_of_a_small_sphere_in_water_um2_per_um3": {"400 to 700 nm": 32, "700 to 1350 nm": 6.2}, "mean_interband_ε2_from_800_to_2500_nm": 35}, "structure": {"cell": {"a": 6.947, "c": 17.837}, "sites": [["Ba", "6c", 0, 0, 0.2875], ["Ag", "18h", 0.1357, 0.8643, 0.1146], ["Zn", "3a", 0, 0, 0], ["Ga", "3b", 0, 0, 0.5]], "relaxed_in": "r²SCAN", "starting_structure": "a calculated one from the Alexandria database"}, "ground_state": {"method": "r²SCAN", "program": "dft", "energy_above_hull_meV_per_atom": 62, "magnetic_order": "none"}, "notes_on_the_results": {"notes": ["The free electrons' plasma energy is 3.47 eV (3.6 across c and 3.3 along c). The mean ε₁ first rises through zero at 6.99 eV, but with an ε₂ of 2.1 that is too damped to count as a plasmon. With such a loss a zero counts only if its width is under a fifth of its energy, and this one's width is 3.04 eV. The lowest zero that is sharp, or has little loss, is the plasmon at 8.84 eV. By axis, the lowest plasmons are: 6.98 eV across c and none under 8 eV (a zero at 4.35 eV is too damped) along c.", "The mean ε₂ of the transitions between bands is already over 1 at 0.3 eV, the lowest energy that is looked at, so no onset is given. A clear window, in which it stays under 1 just above the plasmon, is looked for only where the plasmon lies under 5 eV.", "The absorption of a small sphere of it in water has no strong, clear peak between 0.5 and 5 eV, but rises to 91 μm² per μm³ by 5 eV. The sphere's plasmon needs ε₁ near −3.5 and a small ε₂.", "From 4.36 eV to 4.49 eV, ε₁ is negative for one polarisation and positive for another, and that is the widest of several such stretches. But to count as hyperbolic it has to be larger in size than ε₂ in both, and no such range is 0.05 eV wide. Within that stretch it comes nearest at 4.40 eV, where ε is −0.58 + 4.3i across c and 0.12 + 4.2i along c."]}, "run_times": {"this_property": ["r²SCAN single point with independent-particle optics (10 atoms, 320 k-points, 160 bands, k·p interpolation between the k-points): 2.8 min on 4 vCPUs (Intel Xeon)."]}}